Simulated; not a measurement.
{"formula": "NiAs2O", "space_group": "C2/m", "property": "electric field gradients and quadrupole couplings", "method": {"name": "r²SCAN", "program": "our DFT code", "known_error": "In our tests on 74 crystals, none a known magnet or with a U, 83 quadrupole couplings lay typically 10% from the measured ones, but small ones can be far off, and in four salts with nearly degenerate d orbitals Fe's Mössbauer splittings were mostly 1.6 to 3 times too large."}, "notes": ["The gradients are for atoms at rest. Vzz is the tensor's principal value of largest size. A coupling is the size of eQVzz/h, for the isotope's tabulated quadrupole moment Q (Stone, IAEA, INDC(NDS)-0833, 2021). A site's number counts its element's sites in the structure's order.", "The gradient at Ni is less sure than the known error says. In our repeats of gradients over 0.3 × 10²¹ V/m² that passed our other checks, our DFT code's and VASP's sizes differed by over a quarter at 17 of 48 sites of Ni and 12 of 44 of Ir, against 4% of all others.", "The gradients are those of the magnetic state, whose order, uneven filling of the orbitals or slight distortion can give a site a gradient or an asymmetry that the structure's symmetry forbids. Where it makes a site's atoms differ, the largest is given. An NQR line leaves out the hyperfine field of that order, which would split it.", "The remaining notes are on the crystal's structure and ground state.", "r²SCAN can give a metal moments that are too large, or that the real one lacks, and can choose the wrong order."], "caution": "Some of these results are doubtful; see the notes after them.", "values": {"sites": {"Ni": {"Vzz_1e21_V_per_m2": 2.57, "asymmetry": 0.44, "isotope": "61Ni", "quadrupole_coupling_size_MHz": 10.1, "highest_NQR_line_MHz": 5.19}, "As1": {"Vzz_1e21_V_per_m2": -14.9, "asymmetry": 0.21, "Vzz_axis": "along a", "isotope": "75As", "quadrupole_coupling_size_MHz": 112, "highest_NQR_line_MHz": 56.6}, "As2": {"Vzz_1e21_V_per_m2": -7.16, "asymmetry": 0.41, "Vzz_axis": "at 58° to its shortest bond (to As)", "isotope": "75As", "quadrupole_coupling_size_MHz": 53.9, "highest_NQR_line_MHz": 27.7}, "O": {"Vzz_1e21_V_per_m2": -7.33, "asymmetry": 0.73, "isotope": "17O", "quadrupole_coupling_size_MHz": 4.54, "highest_NQR_line_MHz": 1.26}}}, "structure": {"cell": {"a": 11.373, "b": 3.632, "c": 7.225, "beta": 115.98}, "sites": [["Ni", "4i", 0.1757, 0, 0.0549], ["As", "4i", 0.0407, 0, 0.2283], ["As", "4i", 0.3971, 0, 0.5194], ["O", "4i", 0.2856, 0, 0.9145]], "relaxed_in": "r²SCAN", "starting_structure": "a calculated one from the Open Quantum Materials Database"}, "ground_state": {"method": "r²SCAN", "program": "our DFT code", "energy_above_hull_meV_per_atom": 333, "magnetic_order": "ferromagnetic", "kind_of_order_is_decided_in_this_method": false}, "notes_on_the_results": {"notes": ["By Löwdin's projections, As1's p orbital along the axis of Vzz holds 1.29 electrons, and the two across it 1.02 each on average; As2's p orbital along the axis of Vzz holds 1.18 electrons, and the two across it 0.98 each on average. These counts move charge from anions to cations, so they compare only between sites with like neighbours, and to about 0.03 electron. In our tests such counts followed large changes of a gradient, but not always those of about 10%.", "At Ni and O, a coarser mesh of k-points may change the gradient by up to a quarter, or by 0.04 × 10²¹ V/m² where it is small.", "The remaining notes are on the crystal's structure and ground state.", "The crystal's relaxation began in space group P4/nmm with 8 atoms in the primitive cell, and didn't keep that symmetry.", "The magnetic order is undecided, since the lowest states are too close to rank with confidence."]}, "run_times": {"this_property": ["Our DFT code, r²SCAN single point with electric field gradients, 2 runs (8 atoms, spin-polarised): 5.0 min (1,584 k-points) and 5.8 min (3,220 k-points) on 16 vCPUs (Intel Xeon).", "Our DFT code, r²SCAN single point (8 atoms, 768 k-points, spin-polarised): 5.1 min on 4 vCPUs (Intel Xeon).", "Together these used 3.2 vCPU-hours."]}}